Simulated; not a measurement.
{"property": "how strain changes a hop's barrier", "host": "zinc-blende GaSb", "formula": "GaSb", "defect": "an interstitial F", "symbol": "F_i", "method": "Plane-wave PAW DFT, in a supercell of 256 sites with one k-point away from Γ, Gaussian smearing of 0.01 eV and no symmetry, at 0 K and without vibrations, dispersion or spin–orbit coupling. The starts are the lowest form and the highest saddle of the lowest path for long-range travel that a search with elastic bands had found in r²SCAN, without strain and with an older build. r²SCAN relaxed the atoms to 0.005 eV/Å without strain, and to 0.01 at each strain of the series. The saddle, to twice those forces, came from a minimum-mode search that tested its curvature and order once but not its ends, and was mostly followed by relaxations across that mode and our own Newton steps along it. HSE06 and PBEsol each moved the atoms again, without strain. Each method has its own lattice and elastic constants, and its cutoff's middle is 570 eV in r²SCAN, 510 eV in HSE06 and 510 eV in PBEsol. Each relaxed cell was searched for lower electronic states. A strained one starts from the unstrained structure and magnetic order, so another form may come lower under strain. Dipoles come from the stress less the perfect supercell's, averaged over the defect's own symmetry. Charged formation energies have Kumagai and Oba's correction, with r²SCAN's static permittivity and its slope in the strain. Their dipoles take the band edge's own slope, in place of the program's estimated offset. A barrier is a plain difference of energies.", "known_error": "This kind missed its check against measurements. The main methods missed five measured migration volumes, all small, by 93% of their mean size on average. Only one was in a host with a gap, germanium, where r²SCAN has the right sign but over twice the size. No saddle's anisotropy was checked. A migration volume can depend on the supercell's size, mostly in oxides and Ge. In r²SCAN a larger supercell changed 13 of 77 migration volumes by over 10% and 0.5 Å³, with a median of 19% among those. Ten of them were among the 32 in oxides, and two among the five in Ge.", "definitions": "Strain and stress are positive in tension. The conventional cell's a lies along x and its b in the plane of x and y, and tensors are listed as xx, yy, zz, yz, xz and xy. The elastic dipole is minus the formation energy's slope in the strain, with the atoms' chemical potentials fixed. The relaxation volume is that energy's slope in the pressure, where 1 Å³ is 6.24 meV/GPa. It's the crystal's change of volume at a fixed number of sites. An atom's listed neighbours are only its nearest, and may leave out bonds that are over about a tenth longer. A charged defect's values depend on where its electrons go, and have the Fermi level tied to the valence band's top unless they name the conduction band. Where a strain splits either edge, dipoles and slopes take its mean. The barrier is the saddle's energy over the lowest form's, which needn't lie beside it, and leaves out the defect's formation. The migration dipole is the saddle's less the mean over the lowest form's orientations, and a positive migration volume means that pressure raises the barrier. Under biaxial strain the crystal is a film on the named plane with a free face, and under uniaxial stress a bar along the named direction with free sides, both by linear elasticity. Slopes are for the printed orientation under each equivalent plane or direction. The series takes at each sign the one that lowers the energy most, as if the defect could turn, and does so for the form and the saddle separately, so it gives the easiest copy of this hop, which needn't be enough for long-range travel. The barrier's slopes hold only while a strain splits the lowest form's orientations by less than kT.", "notes": ["This charge needn't be the stable one at a given Fermi level.", "At a biaxial strain of +2% in r²SCAN, the saddle may have changed its form, as an atom moved 0.32 Å."], "host_crystal": {"space_group": "F-43m", "a_b_c_Å": {"r²SCAN": [6.132, 6.132, 6.132], "HSE06": [6.141, 6.141, 6.141], "PBEsol": [6.111, 6.111, 6.111]}, "volume_per_atom_Å3": {"r²SCAN": 28.82, "HSE06": 28.94, "PBEsol": 28.53}, "bulk_modulus_GPa": {"r²SCAN": 54, "HSE06": 54, "PBEsol": 48}, "elastic_constants_in_r²SCAN_GPa": {"C11": 87, "C12": 37, "C44": 44}, "band_gap_eV": {"r²SCAN": 0.42, "HSE06": 0.73}, "gap_under_pressure_meV_per_GPa": {"r²SCAN": 141.1, "HSE06": 152.6}}, "lowest_form": {"charge": -1, "net_spin_μB": 0, "structure_in_r²SCAN": {"point_group_within_0.04_Å": "3m", "in_words": "One F lies between the sites, with 1 Ga at 2.02 Å. The host's other largest moves are Ga by 0.47 Å.", "nearest_atoms_Å": ["F 0.00 0.00 0.00", "Ga -1.16 -1.16 -1.16"]}, "Bader_charges_and_volumes_in_r²SCAN": "F -0.85 e and 12.7 Å³; the perfect host's Ga +0.38 e and 20.9 Å³; the perfect host's Sb -0.38 e and 36.8 Å³", "elastic_dipole_eV": {"r²SCAN": [1.3, 1.3, 1.3, -0.4, -0.4, -0.4], "HSE06": [1.3, 1.3, 1.3, -0.3, -0.3, -0.3]}, "relaxation_volume_Å3": {"r²SCAN": 3.8, "HSE06": 3.9}, "relaxation_volume_with_the_Fermi_level_at_the_conduction_band_Å3": {"r²SCAN": -18.8, "HSE06": -20.5}}, "saddle": {"charge": -1, "net_spin_μB": 0, "structure_in_r²SCAN": {"point_group_within_0.04_Å": "3m", "in_words": "One F lies between the sites, with 3 Ga at 2.52 Å and 3 Sb at 2.62 Å.", "nearest_atoms_Å": ["F 0.00 0.00 0.00", "Ga -2.37 -0.61 -0.61", "Ga 0.61 2.37 -0.61", "Ga 0.61 -0.61 2.37", "Sb -0.98 0.98 -2.23", "Sb -0.98 -2.23 0.98", "Sb 2.23 0.98 0.98"]}, "Bader_charges_and_volumes_in_r²SCAN": "F -0.86 e and 13.5 Å³", "elastic_dipole_eV": {"r²SCAN": [1.6, 1.6, 1.6, -2.1, 2.1, 2.1], "HSE06": [1.6, 1.6, 1.6, -2.0, 2.0, 2.0]}, "relaxation_volume_Å3": {"r²SCAN": 4.7, "HSE06": 4.9}, "relaxation_volume_with_the_Fermi_level_at_the_conduction_band_Å3": {"r²SCAN": -17.9, "HSE06": -19.6}}, "hop": {"largest_moves_between_its_ends": "F by (1.6, -1.4, -1.4) Å", "barrier_eV": {"r²SCAN": 0.67, "HSE06": 0.66, "PBEsol": 0.56}, "migration_dipole_eV": {"r²SCAN": [0.3, 0.3, 0.3, -2.1, 2.1, 2.1], "HSE06": [0.3, 0.3, 0.3, -2.0, 2.0, 2.0], "PBEsol": [0.6, 0.6, 0.6, -1.9, 1.9, 1.9]}, "migration_volume_Å3": {"r²SCAN": 0.9, "HSE06": 1.0, "PBEsol": 2.0}, "slopes_of_the_barrier": {"meV_per_%_of_biaxial_strain": {"(0 0 1), (0 1 0), (1 0 0)": {"r²SCAN": -4, "HSE06": -4, "PBEsol": -6}}, "meV_per_%_of_strain_under_uniaxial_stress": {"[1 1 0], [0 1 -1], [1 0 1]": {"r²SCAN": -24, "HSE06": -23, "PBEsol": -23}, "[1 -1 0], [1 0 -1], [0 1 1]": {"r²SCAN": 20, "HSE06": 19, "PBEsol": 17}}}, "classical_rates_with_an_assumed_prefactor_of_1e13_per_s": {"at_400_°C": {"log10_of_hops_per_s": {"r²SCAN": 8.0, "HSE06": 8.0, "PBEsol": 8.8}, "factor_at_1_GPa_of_pressure": {"r²SCAN": 0.91, "HSE06": 0.9, "PBEsol": 0.81}, "range_of_the_methods_in_decades": 0.8}}}, "agreement_of_the_methods": "Each of the defect's volumes and slopes has 2 to 3 methods. Of the 7 that aren't close to zero, they agree on every sign, and their range is a median 8% of the largest size.", "series_in_r²SCAN": {"hydrostatic_pressure": {"volume_change_%": [-1.5, 0.0, 1.5], "pressure_GPa": [0.83, 0.0, -0.77], "lowest_form": {"mean_distance_from_F_to_its_1_nearest_Ga_Å": [2.029, 2.016, 2.004]}, "saddle": {"mean_distance_from_F_to_its_3_nearest_Ga_Å": [2.511, 2.523, 2.535]}, "barrier_eV": [0.677, 0.672, 0.668]}, "biaxial_strain_on_(0 0 1)_unless_another_is_named": {"strain_%": [-2.0, -1.0, 0.0, 1.0, 2.0], "stress_GPa": [-1.99, -0.96, 0.0, 0.89, 1.71], "volume_change_per_unit_strain": 1.15, "lowest_form": {"mean_distance_from_F_to_its_1_nearest_Ga_Å": [2.037, 2.02, 2.016, 2.006, 1.996]}, "saddle": {"mean_distance_from_F_to_its_3_nearest_Ga_Å": [2.497, 2.507, 2.523, 2.537, 2.546]}, "barrier_eV": [0.65, 0.667, 0.672, 0.631, 0.577]}, "uniaxial_stress_along_[1 1 0]_unless_another_is_named": {"strain_%": [-1.0, 0.0, 1.0], "stress_GPa": [-0.92, 0.0, 0.87], "volume_change_per_unit_strain": 0.56, "lowest_form": {"direction": ["[1 1 0]", null, "[1 -1 0]"], "mean_distance_from_F_to_its_1_nearest_Ga_Å": [2.014, 2.016, 2.011]}, "saddle": {"direction": ["[1 -1 0]", null, "[1 1 0]"], "mean_distance_from_F_to_its_3_nearest_Ga_Å": [2.52, 2.523, 2.54]}, "barrier_eV": [0.655, 0.672, 0.62]}}, "run_times": ["r²SCAN relaxation and search for lower states of the perfect supercell, in the DFT code (256 atoms): 449 s on 32 vCPUs (AMD EPYC).", "r²SCAN relaxation and search for lower states, in the DFT code (257 atoms): 938 s on 32 vCPUs (AMD EPYC 9755).", "r²SCAN relaxations and searches for lower states under strain of the perfect supercell, in the DFT code, 4 runs (256 atoms): 1,095 to 2,344 s each on 32 vCPUs (AMD EPYC, Intel Xeon).", "r²SCAN relaxations and searches for lower states under strain, in the DFT code (257 atoms): 6,062 s on 32 vCPUs (AMD EPYC).", "r²SCAN saddle search and search for lower states, in the DFT code (257 atoms): 5,007 s on 32 vCPUs (Intel Xeon).", "r²SCAN saddle searches and searches for lower states under strain, in the DFT code (257 atoms): 14,727 s on 32 vCPUs (AMD EPYC 9755).", "HSE06 relaxation and search for lower states of the perfect supercell, in the DFT code (256 atoms): 140 s on one H200.", "HSE06 relaxation and search for lower states, in the DFT code (257 atoms): 185 s on one H100.", "HSE06 saddle search and search for lower states, in the DFT code (257 atoms): 175 s on one H100.", "PBEsol relaxation and search for lower states of the perfect supercell, in the DFT code (256 atoms): 300 s on 32 vCPUs (AMD EPYC).", "PBEsol relaxation and search for lower states, in the DFT code (257 atoms): 741 s on 32 vCPUs (AMD EPYC 9755).", "PBEsol saddle search and search for lower states, in the DFT code (257 atoms): 720 s on 32 vCPUs (AMD EPYC 9755)."]}